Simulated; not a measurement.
{"case": "Bi in place of As or P at the interface of In₀.₅Ga₀.₅As on InP(001)", "method": "The results below are calculated by density functional theory, and not measured. Each follows the name of its functional. The learned potential PET-MAD relaxed 72 starting structures. From its lowest and displacements of the best, r²SCAN in our DFT code (PAW, 500 eV, Gaussian smearing of 0.1 eV) relaxed 18 to 0.02 eV/Å on a shifted 3×3 k-mesh, and gave the listed sites' values on 7×7. The cell keeps the clean superlattice's size. HSE06, also in our DFT code, ran on the whole cell at r²SCAN's structures. Its value is its difference from r²SCAN on 2×2, added to r²SCAN's. Taking that on 2×2 with another shift instead moves the energies and shifts that are given by up to 0.01 eV. Band edges are the bulk crystal's in the same functional, placed in the cell by the potential at its atoms. For the lower density, only each region's lowest site, and any undistorted rival of a distorted one, were relaxed again by r²SCAN in a wider cell, with spin where they had it and values on 4×4. The meshes leave a change of under about 0.03 eV between the densities unresolved. A site has spin only where a moment is given. Nothing has spin–orbit coupling.", "check_against_measurements": "Eight partition energies, of B, P and As between Si or Ge and SiGe and of Be and Zn at junctions on GaAs and InP, were compared with values worked out from measured concentrations, after scaling to the measured alloy where that differed. r²SCAN had the preferred side right in all eight and missed them by 0.05 eV (root mean square), and HSE06 by 0.07 eV, against 0.12 eV for guessing no preference. Arsenic was tested only against Ge, and the values on Si are means over two ordered alloys, of which that with 25% Ge gave P no preference. No measurement tested the segregation energies to the interface itself, the shifts, the offsets, any interstitial, any other dopant or host, or any other sort of junction.", "numerical_checks": "In 13 cases at such junctions, r²SCAN single points in VASP came within 0.02 eV of our DFT code's for one segregation energy each and any shift, and a finer k-mesh moved those by up to 0.02 eV. A longer search found no lower site for that energy. In eight more, with Li, Na, Cu, Br, Tl, Pb, Sc and Cd, r²SCAN in VASP came within 0.03 eV.", "limits": "This is one ordered interface at 0 K, with one dopant atom in each cell. It has no steps, dislocations, vacancies, clusters or second phases, which can dominate a real sample, and nothing tests whether so much of the dopant would dissolve.", "interface": "Calculated figures here are r²SCAN's, unless another method is named. The cell is a coherent (001) superlattice of 28 Å of InP and 31 Å of In₀.₅Ga₀.₅As, in the zinc-blende structure, at r²SCAN's lattice constant of InP (a = 5.907 Å). The In₀.₅Ga₀.₅As is stretched by 0.3% in the plane. The In₀.₅Ga₀.₅As is an ordered stand-in for the random alloy, in which every As has two In and two Ga neighbours. Its cations have the CuAu order, along an axis in the interface's plane. At both interfaces the InP ends in In, which bonds to As. The atoms and the period were relaxed in r²SCAN from the ideal lattice's sites. No intermixed or stepped interface was tried, and there are no dislocations.", "definitions": "The segregation energy is that of the cell with Bi on the lowest site found at the interface, less that with it on the lowest found in one side's interior, both in place of As or P. It is negative where the dopant prefers the interface, which reaches from about 5.4 Å under the boundary to 3.0 Å over it. The boundary is the height at which InP, below, meets In₀.₅Ga₀.₅As. The energies in sites count from that lowest site at the interface. Every cell is neutral and has one dopant, so in an interior too the dopants form a sheet. Its carriers can pass to the other side, 1 to 2 nm away, so that reference isn't a bulk crystal's at a set Fermi level. The shift is the rise that the dopant gives to the bands of In₀.₅Ga₀.₅As against those of InP, from the electrostatic potential at each side's deep atoms, followed along its slope to the boundary. Only one of the cell's two interfaces is doped. An offset is the edge of In₀.₅Ga₀.₅As less that of InP. Sites that replace different atoms are compared at the chemical potentials that the crystals InP, InAs and GaAs set. It wasn't tried in place of In or Ga or as an interstitial, where it may lie lower.", "dopant_density_in_1e14_per_cm2": 1.43, "segregation_energy_eV": {"from the interior of InP": {"r2SCAN": -0.07, "HSE06": -0.07}, "from the interior of In₀.₅Ga₀.₅As": {"r2SCAN": 0.04, "HSE06": 0.04}}, "band_offset_shift_eV": {"r2SCAN": 0.0, "HSE06": 0.0}, "lowest_site_at_the_interface": {"relaxed_in": "r2SCAN", "place": "the first atomic layer of In₀.₅Ga₀.₅As", "sort": "in place of As", "height_over_the_boundary_A": 0.8, "neighbours": "1 Ga at 2.66 Å and 3 In at 2.79 to 2.80 Å", "replaces_atom": 77}, "partition_energy_eV": {"inside In₀.₅Ga₀.₅As less inside InP": {"r2SCAN": -0.12, "HSE06": -0.12}}, "band_offsets_eV": {"r2SCAN": {"clean": {"valence": 0.36, "conduction": -0.4}, "doped": {"valence": 0.36, "conduction": -0.4}}, "HSE06": {"clean": {"valence": 0.4, "conduction": -0.36}, "doped": {"valence": 0.4, "conduction": -0.36}}}, "at_a_lower_density_in_r2SCAN": {"dopant_density_in_1e14_per_cm2": 0.72, "segregation_energy_eV": {"from the interior of InP": -0.04, "from the interior of In₀.₅Ga₀.₅As": 0.05}, "band_offset_shift_eV": 0.0, "neighbours_at_the_interface": "1 Ga at 2.67 Å and 3 In at 2.80 to 2.81 Å"}, "sites": [{"relaxed_in": "r2SCAN", "place": "the interior of InP", "sort": "in place of P", "height_over_the_boundary_A": -14.1, "neighbours": "4 In at 2.79 Å", "replaces_atom": 37, "counts_as_the_interface": false, "energy_eV": {"r2SCAN": 0.07, "HSE06": 0.07}}, {"relaxed_in": "r2SCAN", "place": "the sixth atomic layer of InP", "sort": "in place of P", "height_over_the_boundary_A": -8.2, "neighbours": "4 In at 2.79 Å", "replaces_atom": 53, "counts_as_the_interface": false, "energy_eV": {"r2SCAN": 0.07}}, {"relaxed_in": "r2SCAN", "place": "the fourth atomic layer of InP", "sort": "in place of P", "height_over_the_boundary_A": -5.2, "neighbours": "4 In at 2.79 Å", "replaces_atom": 61, "counts_as_the_interface": true, "energy_eV": {"r2SCAN": 0.07}, "band_offset_shift_eV": {"r2SCAN": 0.0}}, {"relaxed_in": "r2SCAN", "place": "the second atomic layer of InP", "sort": "in place of P", "height_over_the_boundary_A": -2.2, "neighbours": "4 In at 2.79 to 2.80 Å", "replaces_atom": 69, "counts_as_the_interface": true, "energy_eV": {"r2SCAN": 0.03, "HSE06": 0.03}, "band_offset_shift_eV": {"r2SCAN": 0.0, "HSE06": 0.0}}, {"relaxed_in": "r2SCAN", "place": "the first atomic layer of In₀.₅Ga₀.₅As", "sort": "in place of As", "height_over_the_boundary_A": 0.8, "neighbours": "1 Ga at 2.66 Å and 3 In at 2.79 to 2.80 Å", "replaces_atom": 77, "counts_as_the_interface": true, "energy_eV": {"r2SCAN": 0.0, "HSE06": 0.0}, "band_offset_shift_eV": {"r2SCAN": 0.0, "HSE06": 0.0}}, {"relaxed_in": "r2SCAN", "place": "the interior of In₀.₅Ga₀.₅As", "sort": "in place of As", "height_over_the_boundary_A": 15.4, "neighbours": "2 Ga at 2.67 Å and 2 In at 2.79 Å", "replaces_atom": 117, "counts_as_the_interface": false, "energy_eV": {"r2SCAN": -0.04, "HSE06": -0.04}}], "change_in_an_electrons_potential_energy": {"about": "In r²SCAN, with the dopant on that lowest site: the median over the other atoms in slices of 4 Å, against the deep atoms of InP.", "height_over_the_boundary_A": [-26, -22, -19, -14, -10, -6, -2, 2, 6, 10, 14, 18, 22, 26, 29], "eV": [0.0, 0.0, 0.0, 0.0, 0.0, -0.01, -0.01, 0.0, 0.0, 0.0, 0.0, 0.0, 0.0, 0.0, 0.0]}, "structures": {"about": "Cartesian positions in Å, both relaxed in r²SCAN. The doped one has the lowest site at the interface, and began from PET-MAD's relaxed structure. Atoms count from 1.", "cell": [[8.3534, 0.0, 0.0], [0.0, 8.3534, 0.0], [0.0, 0.0, 59.037]], "boundary_z": 28.12, "clean": ["In 0.000 0.000 0.768", "In 4.177 4.177 0.768", "In 4.176 0.000 0.716", "In 0.000 4.177 0.716", "P 2.101 0.021 2.221", "P 6.277 4.197 2.221", "P 6.252 -0.022 2.221", "P 2.076 4.154 2.221", "In 2.088 2.088 3.721", "In 6.265 6.264 3.720", "In 2.088 6.264 3.679", "In 6.265 2.088 3.679", "P 4.186 2.090 5.176", "P 0.010 6.267 5.176", "P 4.166 6.262 5.176", "P -0.011 2.085 5.176", "In 0.000 -0.001 6.656", "In 4.176 4.176 6.656", "In 4.176 -0.001 6.651", "In 0.000 4.176 6.650", "P 2.089 0.001 8.130", "P 6.266 4.178 8.130", "P 6.264 -0.003 8.130", "P 2.087 4.174 8.130", "In 2.088 2.087 9.609", "In 6.265 6.264 9.609", "In 2.088 6.264 9.604", "In 6.264 2.088 9.604", "P 4.177 2.088 11.083", "P 0.001 6.264 11.083", "P 4.175 6.264 11.083", "P -0.002 2.087 11.083", "In -0.001 -0.001 12.560", "In 4.176 4.176 12.560", "In 4.176 -0.001 12.560", "In 0.000 4.176 12.560", "P 2.088 -0.001 14.037", "P 6.264 4.176 14.037", "P 6.265 -0.001 14.037", "P 2.088 4.176 14.037", "In 2.088 2.088 15.514", "In 6.264 6.264 15.514", "In 2.088 6.264 15.514", "In 6.264 2.088 15.514", "P 4.176 2.087 16.990", "P -0.001 6.263 16.990", "P 4.176 6.265 16.990", "P 0.000 2.089 16.990", "In -0.001 -0.001 18.465", "In 4.176 4.176 18.465", "In 4.176 -0.001 18.469", "In -0.001 4.176 18.469", "P 2.085 -0.002 19.944", "P 6.262 4.175 19.944", "P 6.267 0.001 19.944", "P 2.090 4.178 19.944", "In 2.087 2.088 21.418", "In 6.264 6.265 21.418", "In 2.088 6.265 21.423", "In 6.264 2.088 21.423", "P 4.173 2.078 22.897", "P -0.004 6.255 22.897", "P 4.178 6.275 22.898", "P 0.002 2.098 22.898", "In -0.001 0.000 24.353", "In 4.175 4.177 24.353", "In 4.176 0.000 24.395", "In -0.001 4.177 24.395", "P 2.066 -0.012 25.853", "P 6.242 4.165 25.853", "P 6.285 0.013 25.853", "P 2.109 4.189 25.853", "In 2.088 2.089 27.306", "In 6.264 6.266 27.306", "In 2.088 6.266 27.358", "In 6.265 2.089 27.358", "As 4.150 1.977 28.914", "As -0.026 6.154 28.914", "As 4.202 6.379 28.914", "As 0.026 2.202 28.914", "In -0.002 0.001 30.340", "In 4.175 4.178 30.341", "Ga 4.175 0.001 30.397", "Ga -0.001 4.178 30.397", "As 2.157 -0.106 31.833", "As 6.334 4.071 31.833", "As 6.193 0.108 31.834", "As 2.017 4.284 31.834", "In 2.087 2.089 33.274", "In 6.263 6.266 33.274", "Ga 2.087 6.266 33.320", "Ga 6.264 2.090 33.320", "As 4.248 2.003 34.763", "As 0.071 6.180 34.763", "As 4.103 6.353 34.763", "As -0.073 2.176 34.763", "In -0.001 0.001 36.225", "In 4.175 4.178 36.225", "Ga 4.176 0.001 36.231", "Ga -0.001 4.178 36.231", "As 2.169 -0.085 37.693", "As 6.346 4.092 37.693", "As 6.182 0.087 37.693", "As 2.005 4.264 37.694", "In 2.087 2.089 39.156", "In 6.264 6.266 39.156", "Ga 2.087 6.266 39.161", "Ga 6.264 2.089 39.162", "As 4.258 2.006 40.624", "As 0.081 6.183 40.624", "As 4.094 6.350 40.624", "As -0.083 2.173 40.624", "In -0.001 0.001 42.090", "In 4.176 4.178 42.090", "Ga 4.175 0.001 42.090", "Ga -0.001 4.178 42.090", "As 2.171 -0.082 43.555", "As 6.347 4.094 43.555", "As 6.181 0.084 43.555", "As 2.004 4.261 43.555", "In 2.088 2.089 45.021", "In 6.264 6.266 45.021", "Ga 2.088 6.266 45.021", "Ga 6.265 2.089 45.021", "As 4.260 2.006 46.486", "As 0.083 6.183 46.486", "As 4.093 6.348 46.487", "As -0.084 2.171 46.487", "In -0.001 0.000 47.954", "In 4.176 4.177 47.954", "Ga 4.176 0.000 47.950", "Ga -0.001 4.177 47.950", "As 2.174 -0.081 49.417", "As 6.350 4.095 49.417", "As 6.178 0.083 49.417", "As 2.002 4.259 49.417", "In 2.088 2.089 50.886", "In 6.265 6.266 50.885", "Ga 2.088 6.265 50.879", "Ga 6.265 2.089 50.880", "As 4.263 2.015 52.348", "As 0.086 6.192 52.348", "As 4.090 6.338 52.348", "As -0.087 2.161 52.348", "In 0.000 0.000 53.837", "In 4.177 4.176 53.837", "Ga 4.176 0.000 53.791", "Ga 0.000 4.176 53.791", "As 2.195 -0.071 55.278", "As 6.372 4.106 55.278", "As 6.158 0.070 55.277", "As 1.981 4.247 55.277", "In 2.088 2.088 56.770", "In 6.265 6.265 56.770", "Ga 2.088 6.264 56.714", "Ga 6.265 2.088 56.714", "As 4.289 2.114 58.197", "As 0.112 6.291 58.197", "As 4.064 6.239 58.197", "As -0.112 2.062 58.197"], "doped": ["In 0.002 -0.003 0.801", "In 4.179 4.173 0.801", "In 4.179 -0.003 0.747", "In 0.002 4.174 0.747", "P 2.103 0.020 2.248", "P 6.280 4.197 2.248", "P 6.254 -0.023 2.248", "P 2.077 4.153 2.248", "In 2.090 2.087 3.745", "In 6.267 6.264 3.745", "In 2.090 6.264 3.702", "In 6.267 2.087 3.701", "P 4.189 2.091 5.195", "P 0.012 6.268 5.196", "P 4.168 6.263 5.195", "P -0.009 2.086 5.195", "In 0.001 0.001 6.671", "In 4.178 4.177 6.670", "In 4.178 0.001 6.665", "In 0.001 4.177 6.665", "P 2.091 0.005 8.140", "P 6.267 4.181 8.140", "P 6.264 0.000 8.140", "P 2.088 4.176 8.140", "In 2.089 2.091 9.616", "In 6.265 6.267 9.614", "In 2.090 6.267 9.609", "In 6.265 2.091 9.611", "P 4.178 2.092 11.087", "P 0.001 6.269 11.082", "P 4.176 6.269 11.085", "P -0.001 2.092 11.085", "In 0.000 0.002 12.556", "In 4.177 4.181 12.559", "In 4.177 0.003 12.558", "In 0.000 4.182 12.555", "P 2.087 0.003 14.029", "P 6.266 4.184 14.029", "P 6.266 0.003 14.030", "P 2.087 4.184 14.029", "In 2.084 2.094 15.498", "In 6.266 6.270 15.505", "In 2.087 6.271 15.505", "In 6.268 2.094 15.498", "P 4.176 2.094 16.962", "P -0.001 6.271 16.982", "P 4.176 6.273 16.977", "P 0.000 2.096 16.976", "In -0.001 0.009 18.450", "In 4.175 4.176 18.438", "In 4.176 0.014 18.442", "In -0.001 4.182 18.455", "P 2.091 0.016 19.919", "P 6.255 4.175 19.918", "P 6.260 0.019 19.918", "P 2.096 4.178 19.920", "In 2.089 2.097 21.404", "In 6.244 6.274 21.372", "In 2.106 6.275 21.379", "In 6.262 2.097 21.409", "P 4.173 2.088 22.890", "P -0.006 6.265 22.807", "P 4.179 6.286 22.877", "P 0.001 2.107 22.880", "In -0.005 -0.027 24.289", "In 4.175 4.191 24.340", "In 4.177 0.008 24.385", "In -0.004 4.224 24.328", "P 2.040 -0.036 25.811", "P 6.266 4.207 25.813", "P 6.309 -0.006 25.817", "P 2.082 4.238 25.808", "In 1.971 2.106 27.187", "In 6.277 6.274 27.323", "In 2.085 6.276 27.378", "In 6.372 2.106 27.262", "Bi 4.136 1.966 28.947", "As -0.022 6.156 28.944", "As 4.208 6.382 28.943", "As 0.031 2.208 28.938", "In 0.003 0.003 30.372", "In 4.180 4.295 30.488", "Ga 4.179 -0.137 30.575", "Ga 0.004 4.183 30.438", "As 2.123 -0.150 31.938", "As 6.365 4.079 31.923", "As 6.234 0.067 31.934", "As 1.994 4.298 31.929", "In 2.095 2.078 33.338", "In 6.306 6.246 33.397", "Ga 2.051 6.248 33.446", "Ga 6.273 2.077 33.394", "As 4.254 1.992 34.831", "As 0.075 6.165 34.914", "As 4.107 6.341 34.838", "As -0.063 2.166 34.839", "In 0.004 0.010 36.327", "In 4.180 4.166 36.299", "Ga 4.181 -0.011 36.306", "Ga 0.004 4.147 36.338", "As 2.182 -0.093 37.778", "As 6.342 4.071 37.780", "As 6.180 0.081 37.777", "As 2.019 4.244 37.781", "In 2.100 2.075 39.245", "In 6.268 6.253 39.230", "Ga 2.095 6.253 39.239", "Ga 6.261 2.076 39.250", "As 4.263 1.993 40.715", "As 0.086 6.171 40.696", "As 4.100 6.338 40.701", "As -0.078 2.160 40.700", "In 0.004 -0.012 42.162", "In 4.181 4.170 42.168", "Ga 4.181 -0.014 42.169", "Ga 0.004 4.166 42.161", "As 2.174 -0.095 43.627", "As 6.354 4.084 43.627", "As 6.188 0.071 43.628", "As 2.007 4.251 43.626", "In 2.092 2.078 45.087", "In 6.270 6.254 45.091", "Ga 2.091 6.255 45.090", "Ga 6.270 2.078 45.088", "As 4.264 1.997 46.549", "As 0.088 6.174 46.553", "As 4.097 6.337 46.551", "As -0.079 2.161 46.551", "In 0.004 -0.008 48.017", "In 4.180 4.167 48.015", "Ga 4.180 -0.009 48.009", "Ga 0.004 4.167 48.011", "As 2.178 -0.089 49.475", "As 6.354 4.087 49.475", "As 6.182 0.074 49.475", "As 2.006 4.250 49.475", "In 2.092 2.080 50.940", "In 6.268 6.257 50.939", "Ga 2.092 6.257 50.933", "Ga 6.268 2.081 50.933", "As 4.267 2.009 52.399", "As 0.090 6.186 52.398", "As 4.094 6.330 52.399", "As -0.083 2.154 52.398", "In 0.003 -0.007 53.885", "In 4.180 4.170 53.885", "Ga 4.180 -0.006 53.837", "Ga 0.003 4.171 53.837", "As 2.199 -0.075 55.321", "As 6.375 4.102 55.321", "As 6.161 0.064 55.321", "As 1.984 4.241 55.321", "In 2.091 2.083 56.811", "In 6.268 6.260 56.811", "Ga 2.091 6.260 56.753", "Ga 6.268 2.084 56.753", "As 4.292 2.111 58.233", "As 0.115 6.288 58.233", "As 4.066 6.235 58.233", "As -0.110 2.058 58.233"]}, "run_times": ["r²SCAN relaxation in our DFT code, 19 runs (160 atoms): 236 to 586 s each on 16 vCPUs (AMD EPYC).", "search of the dopant's sites with the learned potential PET-MAD (160 atoms): 116 s on 16 vCPUs (Intel Xeon).", "r²SCAN single point in our DFT code, 12 runs (2 to 160 atoms): 6 to 104 s each on 16 vCPUs (AMD EPYC, Intel Xeon).", "r²SCAN single point in our DFT code, 7 runs (160 atoms): 467 to 577 s each on 32 vCPUs (AMD EPYC).", "HSE06 single point in our DFT code, 10 runs (160 atoms): 128 to 215 s each on 32 vCPUs (AMD EPYC).", "HSE06 single point in our DFT code, 2 runs (2 atoms): 7 to 9 s each on 16 vCPUs (AMD EPYC).", "r²SCAN relaxation in our DFT code, 4 runs (320 atoms): 201 to 472 s each on 32 vCPUs (AMD EPYC).", "r²SCAN single point in our DFT code, 4 runs (320 atoms): 320 to 991 s each on 60 vCPUs (AMD EPYC, Intel Xeon).", "r²SCAN band edges of a bulk crystal in our DFT code, 4 runs (2 to 8 atoms): 5 to 19 s each on 16 vCPUs (AMD EPYC).", "HSE06 band edges of a bulk crystal in our DFT code, 2 runs (2 to 8 atoms): 9 to 37 s each on 16 vCPUs (AMD EPYC)."]}